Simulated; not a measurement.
{"capacitor": "A film of wurtzite Al₀.₆₇Sc₀.₃₃N (0001), 8 cation planes thick, at the polar bulk's lattice, between Ti-ended TiN(111) electrodes, with Y in place of all the outermost cations at the top face", "model": "It's a periodic stack at 0 K, which starts as one domain with abrupt, coherent interfaces, though the search may move their outermost anions. One slab of the electrode joins the film's top to the next image's bottom, which shorts the capacitor. The cell's area is 27.6 Å², each plane has 3 of the film's cations, and the electrodes are strained onto it. The alloy is one ordered arrangement, with the same composition in every layer, and its rarer cations in zigzag chains of neighbours across the film, so its gap can differ from a random alloy's. Unless a change is named, the film starts stoichiometric, in whole bilayers. Polarisation is counted from the flat, layered form's, so it points to the metal-polar face.", "method": "Plane-wave PAW DFT in VASP 6.6.1 at 520 eV, with 6 irreducible k-points, Gaussian smearing of 0.15 eV and no spin. For each face the learned potential PET-MAD proposed structures, from a basin-hopping search of the registry and the outermost atoms' places, at one orientation of the electrode. Where it found several low ones, they were ranked by three DFT steps each, in a film of 6 cation planes whose middle was held as in the bulk. The whole stack's atoms and its third cell vector were then relaxed in r²SCAN+rVV10, with PET-MAD proposing the steps. Every other method is a single point on that structure. A barrier is the distance from the Fermi level to the film's band edge, extrapolated to its outermost cations along the straight line of the electrostatic potential at its middle's atoms, whose slope is the field. In a polar (001) fluorite that line is fitted with a tail from each face, which falls to 31% a plane, so its field is the one that the middle would have without the faces' distortions. r²SCAN+rVV10's edges are those of a crystal that repeats the film's middle, on a Γ-centred mesh and without spin–orbit coupling. Each other method's edges are those, moved by its difference from r²SCAN+rVV10 in the bulk. r²SCAN+rVV10, PBEsol, LDA and RPBE, whose gaps are too small, are each self-consistent in the whole stack, as is TASK, whose gap is wider. The values with HSE06's edges keep r²SCAN+rVV10's potential and Fermi level in the stack. The polarisation is the Berry phase of the crystal that repeats the middle, and the displacement field adds the electrons' response to the film's field, by PBEsol's optical permittivity. A layer's offset is null where it lacks a fifth or more of the bulk's anions. A contact is a pair within 1.2 times the sum of its covalent radii, and isn't a bond where anions lie between two metals.", "known_errors": "These ideal interfaces miss our marks against measured ones, which are rough, oxidised and full of defects. Our 52 barriers with HSE06's edges are a mean of 0.6 eV (28%) off, counting three that we couldn't calculate as wholly wrong, and their changes between electrodes 0.47 eV (94%), with 71% of signs right. In GaN the Fermi level always came out too near the valence band, by up to 1.2 eV. In our own tests, HSE06 in the whole stack differed from its edges alone by a mean of 0.15 eV, and by up to 0.7 (25%). An electrode twice as thick moved two stacks' barriers by up to 0.07 eV (3%), and Quantum ESPRESSO matched VASP's PBEsol barriers to a mean of 0.01 eV (under 1%). The barriers' changes on switching also miss our mark. Eight are a mean of 0.7 eV (130%) from measured ones, which is worse than guessing no change. SrRuO₃'s screening length on BaTiO₃ is 2.1 and 3.4 times two measured ones. An electrode twice as thick moved two stacks' changes by 0.05 eV (14 and 10%). The four built-in voltages that we checked against measurements were a mean of 1.3 V (about 190%) off, and two had the wrong sign. These energies have no measured values to be checked against. Faces of nearly the same energy can have very different barriers, and the search can miss a lower one. Between HfO₂, Hf₀.₅Zr₀.₅O₂ and ZrO₂ on one electrode, beyond the usual shift between those films, 30% of the barriers differed by over 0.25 eV (14% of their mean), and the worst by 2.5 eV, which can reverse the change on switching. So such a difference may come from the face that was found, and not from the film or electrode.", "doubts": ["The electrode is strained by up to 5.6%.", "Some of these results are doubtful; see the notes after them."], "the_film's_bulk": {"lattice": "stress-free", "atoms_in_its_cell": 12, "that_cell's_r²SCAN+rVV10_edges_A": [5.636, 5.657, 4.96], "angles_deg": [90.0, 90.0, 119.9], "gaps_eV": {"r²SCAN+rVV10": 3.28, "PBEsol": 2.8, "LDA": 2.75, "RPBE": 2.94, "TASK": 3.93, "HSE06": 4.2}, "the_polar_phase's_r²SCAN+rVV10_polarisation_across_the_film_uC_per_cm2": 106.3, "its_PBEsol_optical_permittivity": 5.7}, "the_electrodes": {"crystal": "rock-salt TiN", "face": "Ti-ended TiN(111)", "r²SCAN+rVV10_bulk_a_b_c_A": [4.222, 4.222, 4.222], "principal_strains_to_fit_the_film_percent": [-5.1, -5.6], "atomic_planes": 7, "atoms_in_its_first_plane": {"Ti": 4}}, "on_switching": {"about": "Each polarity has its own lowest interfaces, so these include any change in their bonding or registry, which a real electrode may not follow. The effective screening length is ε₀ times the barrier's change over the displacement field's, and is negative where that bonding outweighs the imperfect screening.", "the_bottom_electrode": {"electron_barrier_with_the_polarisation_pointing_away_less_towards_it_eV": {"r²SCAN+rVV10": -1.15, "PBEsol": -1.07, "LDA": -1.04, "RPBE": -1.1, "TASK": -1.23, "the_methods_agree_in_sign": "yes", "PBEsol_on_a_finer_k-mesh": -1.08}, "r²SCAN+rVV10_effective_screening_length_A": -0.043}, "the_top_electrode": {"electron_barrier_with_the_polarisation_pointing_away_less_towards_it_eV": {"r²SCAN+rVV10": -1.8, "PBEsol": -1.55, "LDA": -1.51, "RPBE": -1.62, "TASK": -2.04, "the_methods_agree_in_sign": "yes", "PBEsol_on_a_finer_k-mesh": -1.54}, "r²SCAN+rVV10_effective_screening_length_A": -0.068}, "built-in_voltage_as_the_top's_electron_barrier_less_the_bottom's_interpolated_to_no_displacement_field_V": {"r²SCAN+rVV10": -1.08, "PBEsol": -0.97, "LDA": -0.97, "RPBE": -0.99, "TASK": -1.21, "the_methods_agree_in_sign": "yes"}, "mean_of_the_two_electron_barriers_upwards_less_downwards_eV": {"r²SCAN+rVV10": 0.32, "PBEsol": 0.24, "LDA": 0.24, "RPBE": 0.26, "TASK": 0.41, "the_methods_agree_in_sign": "yes"}, "energy_polarised_upwards_less_downwards_J_per_m2": {"r²SCAN+rVV10": 0.44, "PBEsol": 0.44, "LDA": 0.32, "RPBE": 0.62, "the_methods_agree_in_sign": "yes", "PBEsol_on_a_finer_k-mesh": 0.44}, "r²SCAN+rVV10_voltage_on_the_top_electrode_that_would_make_both_equally_stable_to_first_order_V": -0.19}, "what_the_change_does": {"about": "These are against the same capacitor with no change. The changed face was searched afresh, so they include any change in its reconstruction or registry, which can outweigh a small change's own effect.", "without_the_change": "It stays polar, with 106% of the bulk's polarisation across its middle.", "polarised_upwards": {"outcome": "It stays polar, with 103% of the bulk's polarisation across its middle.", "shift_of_the_top's_electron_barrier_eV": {"r²SCAN+rVV10": -0.73, "PBEsol": -0.67, "LDA": -0.67, "RPBE": -0.68, "TASK": -0.8, "the_methods_agree_in_sign": "yes"}}, "polarised_downwards": {"outcome": "It stays polar, with 111% of the bulk's polarisation across its middle.", "shift_of_the_top's_electron_barrier_eV": {"r²SCAN+rVV10": -1.49, "PBEsol": -1.27, "LDA": -1.26, "RPBE": -1.32, "TASK": -1.73, "the_methods_agree_in_sign": "yes"}}}, "polarised_upwards": {"outcome": "It stays polar, with 103% of the bulk's polarisation across its middle.", "between_the_outermost_cation_planes_A": 17.66, "barriers_at_the_bottom_and_top_eV": {"HSE06's edges on r²SCAN+rVV10's line-up": {"for_electrons": [1.09, 1.39], "for_holes": [3.19, 2.89]}, "r²SCAN+rVV10": {"for_electrons": [0.75, 1.05], "for_holes": [2.62, 2.31]}, "PBEsol": {"for_electrons": [0.58, 0.84], "for_holes": [2.3, 2.04]}, "LDA": {"for_electrons": [0.56, 0.79], "for_holes": [2.27, 2.05]}, "RPBE": {"for_electrons": [0.66, 0.94], "for_holes": [2.36, 2.08]}, "TASK": {"for_electrons": [0.99, 1.31], "for_holes": [3.02, 2.7]}, "PBEsol_on_a_finer_k-mesh": {"for_electrons": [0.57, 0.84], "for_holes": [2.31, 2.04]}}, "r²SCAN+rVV10_in_the_middle": {"upward_polarisation_of_its_structure_at_no_field_uC_per_cm2": 109.3, "upward_displacement_field_uC_per_cm2": 110.2, "strain_across_the_film_percent": 0.5}, "r²SCAN+rVV10_cation_planes_from_the_bottom": {"height_A": [0.0, 2.46, 4.94, 7.43, 9.93, 12.43, 14.9, 17.66], "cations'_offset_above_their_layer's_anions_A": [0.62, 0.51, 0.51, 0.52, 0.52, 0.52, 0.51, -0.72], "that_offset_in_the_bulk_A": [0.5, 0.5, 0.5, 0.5, 0.5, 0.5, 0.5, 0.5], "states_at_the_Fermi_level_per_eV_and_cation": [0.06, 0.0076, 0.00083, 0.00018, 0.00066, 0.006, 0.022, 0.28], "cations'_mean_Bader_charge_e": [2.14, 2.23, 2.23, 2.23, 2.23, 2.22, 1.58, 1.48]}, "r²SCAN+rVV10_interfaces": {"bottom": {"outermost_cations_to_the_electrode's_first_plane_A": 2.46, "that_plane's_buckling_A": 0.08, "outermost_non-metals'_heights_beyond_those_cations_A": {"N": [0.18, 0.82, 0.85]}, "contacts_from_the_film_to_the_electrode": [{"pair": "N–Ti", "per_nm2": 25.3, "shortest_and_mean_A": [2.24, 2.31]}, {"pair": "Al–Ti", "per_nm2": 14.5, "shortest_and_mean_A": [2.63, 2.86]}, {"pair": "Sc–Ti", "per_nm2": 14.5, "shortest_and_mean_A": [2.69, 3.17]}], "Bader_charge_of_the_electrode's_nearer_half_e_per_nm2": 5.82, "outermost_non-metals'_mean_Bader_charges_e": {"N": -2.18}, "search": "Of 192 structures relaxed on PET-MAD, no other was distinct and low enough to try in DFT."}, "top": {"outermost_cations_to_the_electrode's_first_plane_A": 2.87, "that_plane's_buckling_A": 0.19, "outermost_non-metals'_heights_beyond_those_cations_A": {"N": [-0.89, 1.52, 1.53]}, "contacts_from_the_film_to_the_electrode": [{"pair": "N–Ti", "per_nm2": 21.7, "shortest_and_mean_A": [2.06, 2.09]}, {"pair": "Y–Ti", "per_nm2": 43.4, "shortest_and_mean_A": [2.93, 3.51]}], "this_face_has_reacted": "The electrode took 2 of the film's N in each cell, against 3 of its cations in a plane.", "Bader_charge_of_the_electrode's_nearer_half_e_per_nm2": 5.83, "outermost_non-metals'_mean_Bader_charges_e": {"N": -1.83}, "search": "PET-MAD relaxed 192 structures, and DFT tried 4. In J/m² over the chosen one they had 0.17, 0.00, 0.59, 0.47 in r²SCAN+rVV10, roughly, and -0.13, 0.00, 0.10, 0.15 on PET-MAD."}}, "r²SCAN+rVV10_structure": {"formula": "N36Sc7Al14Y3Ti16", "cell_A": [[5.636, 0.0, 0.0], [-2.818, 4.905, 0.0], [0.813, 2.036, 30.468]], "atoms_x_y_z_A": "Ti 0.34 0.80 -4.90; Ti 1.73 3.25 -4.90; Ti -1.07 3.27 -4.90; Ti 3.14 0.79 -4.89; N 4.55 1.63 -3.68; N 3.15 4.11 -3.67; N 0.32 4.07 -3.65; N 1.75 1.62 -3.64; Ti 1.73 4.90 -2.49; Ti 0.32 2.42 -2.48; Ti 3.16 2.51 -2.47; Ti -1.07 4.89 -2.41; N 1.71 3.12 -0.85; N 4.54 1.78 -0.82; N 1.97 0.00 -0.18; Al 2.79 1.66 -0.01; Al -0.04 3.24 0.00; Sc 5.54 0.00 0.01; N 0.14 3.07 1.84; N 2.95 1.84 1.84; N 5.49 0.00 2.17; Sc 1.98 0.00 2.32; Al -0.94 1.70 2.53; Al 1.88 3.21 2.53; N -1.02 1.80 4.39; N 1.80 3.10 4.39; N 2.07 0.00 4.51; Sc 5.61 0.00 4.84; Al 0.03 3.24 4.99; Al 2.85 1.67 4.99; N 0.10 3.13 6.87; N 2.92 1.78 6.87; N 2.69 4.90 7.01; Sc -0.87 4.90 7.39; Al -0.93 1.67 7.46; Al 1.88 3.23 7.46; N -1.00 1.77 9.34; N 1.82 3.13 9.35; N -0.79 4.90 9.53; Sc 5.59 0.00 9.91; Al 0.03 3.22 9.94; Al 2.85 1.67 9.94; N 2.93 1.77 11.81; N 0.10 3.12 11.82; N 2.70 4.90 12.08; Sc -0.82 4.90 12.40; Al 1.88 3.20 12.42; Al -0.94 1.70 12.45; N 1.77 3.07 14.28; N 4.59 1.81 14.34; N -0.75 4.89 14.57; Sc 2.74 4.88 14.75; Al 0.04 3.19 14.98; Al 2.82 1.70 14.98; N 2.65 4.82 16.77; Y 1.94 0.05 17.36; Y -0.88 1.71 17.74; Y 1.77 3.19 17.89; N -0.21 3.64 19.18; N 1.13 1.23 19.19; Ti -1.65 4.48 20.41; Ti -0.19 2.06 20.56; Ti 2.56 1.99 20.58; Ti 1.12 4.49 20.60; N 3.97 2.85 21.74; N 5.39 0.39 21.74; N 2.54 0.38 21.74; N 1.17 2.85 21.76; Ti -0.27 3.67 22.99; Ti 2.56 3.66 22.99; Ti 1.15 1.20 22.99; Ti 3.97 1.21 23.00; N 2.55 2.03 24.28; N -0.26 2.02 24.28; N 1.15 4.48 24.29; N -1.67 4.48 24.29"}}, "polarised_downwards": {"outcome": "It stays polar, with 111% of the bulk's polarisation across its middle.", "between_the_outermost_cation_planes_A": 17.62, "barriers_at_the_bottom_and_top_eV": {"HSE06's edges on r²SCAN+rVV10's line-up": {"for_electrons": [2.24, -0.41], "for_holes": [2.19, 4.85]}, "r²SCAN+rVV10": {"for_electrons": [1.91, -0.75], "for_holes": [1.62, 4.27]}, "PBEsol": {"for_electrons": [1.65, -0.71], "for_holes": [1.39, 3.75]}, "LDA": {"for_electrons": [1.6, -0.73], "for_holes": [1.39, 3.72]}, "RPBE": {"for_electrons": [1.76, -0.68], "for_holes": [1.42, 3.86]}, "TASK": {"for_electrons": [2.22, -0.73], "for_holes": [1.95, 4.9]}, "PBEsol_on_a_finer_k-mesh": {"for_electrons": [1.65, -0.7], "for_holes": [1.39, 3.74]}}, "upward_field_in_the_film_MV_per_cm": {"r²SCAN+rVV10": -15.1, "PBEsol": -13.4, "LDA": -13.2, "RPBE": -13.8, "TASK": -16.8}, "r²SCAN+rVV10_in_the_middle": {"upward_polarisation_of_its_structure_at_no_field_uC_per_cm2": -118.4, "upward_displacement_field_uC_per_cm2": -126.0, "strain_across_the_film_percent": 1.2}, "r²SCAN+rVV10_cation_planes_from_the_bottom": {"height_A": [0.0, 2.53, 5.04, 7.56, 10.07, 12.57, 15.08, 17.62], "cations'_offset_above_their_layer's_anions_A": [-0.6, -0.56, -0.57, -0.57, -0.56, -0.57, -0.71, -1.31], "that_offset_in_the_bulk_A": [-0.5, -0.5, -0.5, -0.5, -0.5, -0.5, -0.5, -0.5], "states_at_the_Fermi_level_per_eV_and_cation": [0.018, 0.0053, 0.00087, 0.00046, 0.0024, 0.014, 0.078, 0.34], "cations'_mean_Bader_charge_e": [1.71, 2.22, 2.22, 2.23, 2.23, 2.22, 2.16, 1.68]}, "r²SCAN+rVV10_interfaces": {"bottom": {"outermost_cations_to_the_electrode's_first_plane_A": 2.61, "that_plane's_buckling_A": 0.2, "outermost_non-metals'_heights_beyond_those_cations_A": {"N": [-0.63, -0.62, -0.54]}, "contacts_from_the_film_to_the_electrode": [{"pair": "Sc–Ti", "per_nm2": 25.3, "shortest_and_mean_A": [2.78, 3.69]}, {"pair": "Al–Ti", "per_nm2": 21.7, "shortest_and_mean_A": [3.01, 3.03]}], "Bader_charge_of_the_electrode's_nearer_half_e_per_nm2": -0.1, "outermost_non-metals'_mean_Bader_charges_e": {"N": -2.23}, "search": "PET-MAD relaxed 192 structures, and DFT tried 4. In J/m² over the chosen one they had 0.00, 0.58, 0.59, 0.72 in r²SCAN+rVV10, roughly, and 0.00, 0.15, 0.19, 0.21 on PET-MAD."}, "top": {"outermost_cations_to_the_electrode's_first_plane_A": 2.86, "that_plane's_buckling_A": 0.04, "outermost_non-metals'_heights_beyond_those_cations_A": {"N": [1.0, 1.44, 1.49]}, "contacts_from_the_film_to_the_electrode": [{"pair": "N–Ti", "per_nm2": 25.3, "shortest_and_mean_A": [1.89, 2.11]}, {"pair": "Y–Ti", "per_nm2": 43.4, "shortest_and_mean_A": [2.99, 3.51]}], "the_film_is_reconstructed_here": "Its outermost cations lie up to 1.8 Å from the bulk's sites.", "Bader_charge_of_the_electrode's_nearer_half_e_per_nm2": 8.94, "outermost_non-metals'_mean_Bader_charges_e": {"N": -1.86}, "search": "Of 192 structures relaxed on PET-MAD, no other was distinct and low enough to try in DFT."}}, "r²SCAN+rVV10_structure": {"formula": "N36Y3Al14Sc7Ti16", "cell_A": [[5.636, 0.0, 0.0], [-2.818, 4.905, 0.0], [-1.369, -2.462, 30.573]], "atoms_x_y_z_A": "N 2.30 2.47 -6.35; N 3.71 0.01 -6.35; N 0.89 0.01 -6.35; N -0.52 2.47 -6.35; Ti 0.88 3.28 -5.06; Ti 5.12 0.83 -5.06; Ti 2.29 0.84 -5.05; Ti 3.70 3.29 -5.05; N 3.71 1.67 -3.82; N -0.55 4.10 -3.81; N 2.30 4.09 -3.81; N 0.89 1.65 -3.80; Ti 3.70 0.02 -2.74; Ti 2.30 2.45 -2.59; Ti -0.50 2.49 -2.58; Ti 0.86 0.02 -2.54; Al 3.76 3.25 -0.02; Al 0.94 1.65 -0.01; Sc 3.72 0.00 0.03; N -2.63 4.90 0.54; N -0.10 3.10 0.62; N 2.72 1.80 0.63; Al 2.79 1.69 2.50; Al -0.03 3.21 2.50; Sc -2.75 4.90 2.60; N 0.77 4.90 2.95; N 3.84 3.11 3.17; N 1.02 1.79 3.17; Al 3.76 3.21 5.03; Al 0.94 1.68 5.03; Sc 0.85 4.90 5.06; N -2.69 4.90 5.49; N 2.72 1.77 5.68; N -0.10 3.13 5.68; Al 2.79 1.67 7.54; Al -0.02 3.23 7.54; Sc -2.78 4.90 7.59; N 0.77 4.90 8.04; N 3.83 3.12 8.17; N 1.01 1.78 8.17; Al 3.76 3.22 10.03; Al 0.94 1.68 10.03; Sc 0.86 4.90 10.15; N -2.66 4.90 10.50; N 2.70 1.80 10.70; N -0.11 3.09 10.70; Al 2.80 1.70 12.56; Al -0.02 3.20 12.56; Sc -2.72 4.90 12.58; N 0.82 4.90 12.90; N -1.79 3.12 13.26; N 1.03 1.78 13.26; Sc 0.89 4.90 15.00; Al 3.76 3.23 15.13; Al 0.95 1.67 15.13; N -2.72 4.90 15.69; N 2.76 1.72 15.84; N -0.06 3.19 15.84; Y 1.81 0.00 17.61; Y 1.87 3.22 17.62; Y -0.93 1.68 17.63; N 3.73 0.00 18.61; N 3.74 3.27 19.06; N 0.93 1.63 19.11; Ti -0.48 2.49 20.47; Ti 2.37 2.44 20.47; Ti -1.92 4.89 20.47; Ti 3.75 0.00 20.51; N 0.95 3.27 21.69; N 2.33 0.81 21.69; N -0.48 0.84 21.70; N 3.75 3.27 21.76; Ti 0.93 1.64 22.93; Ti 2.34 4.09 22.94; Ti -0.48 4.09 22.94; Ti 3.75 1.64 22.94"}}, "notes_on_the_results": {"doubts": ["With the film polarised upwards, the top face reacted in the search and isn't abrupt, as the electrode took 2 of the film's N in each cell, against 3 of its cations in a plane.", "With the film polarised downwards, in r²SCAN+rVV10 a band edge at a face is past the Fermi level, so carriers have spilled into the film. "]}, "run_times": ["r²SCAN+rVV10 relaxation of the film's bulk crystal in VASP (12 atoms): 1,844 s on 32 vCPUs (AMD EPYC).", "r²SCAN+rVV10, PBEsol, LDA, RPBE, TASK band edges of the film's bulk crystal in VASP (12 atoms): 82 s on 32 vCPUs (Intel Xeon).", "HSE06 band edges of the film's bulk crystal in VASP (12 atoms): 927 s on 32 vCPUs (AMD EPYC).", "r²SCAN+rVV10 Berry phases and PBEsol optical permittivity of the film's bulk crystal in VASP (12 atoms): 672 s on 32 vCPUs (AMD EPYC).", "r²SCAN+rVV10 relaxation of an electrode's bulk crystal in VASP (8 atoms): 752 s on 16 vCPUs (AMD EPYC).", "search for an interface's structure with the learned potential PET-MAD, 4 runs (52 atoms): 140 to 230 s each on 32 vCPUs (Intel Xeon).", "first relaxation of a capacitor with the learned potential PET-MAD, 11 runs (64 to 76 atoms): 11 to 18 s each on 8 vCPUs (AMD EPYC, Intel Xeon).", "r²SCAN+rVV10 relaxation of a capacitor in VASP, with steps from PET-MAD, 11 runs (64 to 76 atoms): 760 to 1,923 s each on 32 vCPUs (AMD EPYC, Intel Xeon).", "r²SCAN+rVV10 single point of a capacitor in VASP, with Bader charges by critic2, 3 runs (76 atoms): 439 to 560 s each on 32 vCPUs (AMD EPYC, Intel Xeon).", "PBEsol, LDA, RPBE single points of a capacitor in VASP, 3 runs (76 atoms): 407 to 519 s each on 32 vCPUs (AMD EPYC, Intel Xeon).", "PBEsol single point of a capacitor in VASP, 3 runs (76 atoms): 373 to 628 s each on 32 vCPUs (AMD EPYC).", "r²SCAN+rVV10 single point of a capacitor with spin in VASP, 3 runs (76 atoms): 1,084 to 1,348 s each on 32 vCPUs (AMD EPYC, Intel Xeon).", "TASK single point of a capacitor in VASP, 3 runs (76 atoms): 373 to 666 s each on 32 vCPUs (AMD EPYC, Intel Xeon).", "r²SCAN+rVV10 band edges and Berry phase of a crystal that repeats the film's middle in VASP, 3 runs (12 atoms): 78 to 119 s each on 32 vCPUs (AMD EPYC, Intel Xeon)."]}